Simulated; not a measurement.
{"molecule": "InMe2(NC4H8)", "what": "The cross section and rate for the ionisation of dimethyl(pyrrolidino)indium by electrons, with its polarisability, in the gas", "formula": "C6H14InN", "ligands": {"Me": "methyl", "NC4H8": "pyrrolidino"}, "about": "Each species is calculated as one molecule in vacuum, in its lowest form found. Molecules are chosen to fill series, and some have never been made.", "series": ["The ions of MMe2(NC4H8), in the gas", "The ions of InMe2X, in the gas"], "method": {"structure": "The lowest form found of the neutral, a singlet, from starts that the learned potential OrbMol-v2 proposed. It was relaxed in ωB97X-D3(BJ), in PySCF.", "cross_section": "The binary-encounter-Bethe (BEB) model of Kim and Rudd (Phys. Rev. A 50, 3954), a formula with no fitted constant, on the binding and kinetic energies of Hartree–Fock orbitals from PySCF 2.15.1. Those are in def2-TZVP. The level with the largest share (99%) of the orbital that ωB97X-D3(BJ)'s ion lacks is moved to ωB97M-V's vertical ionisation energy, as is any that lies above that, and the others keep Hartree–Fock's energies, which are often too deep. The rates depend strongly on those levels, so they're rougher than the peak. It's the total over all the ions that a collision gives, but leaves out excitation followed by autoionisation. Orbitals of like energies are listed together. Atoms beyond Ne have that basis uncontracted, and SBKJC core potentials, after Huo and Kim (Chem. Phys. Lett. 319, 576). Ionisation from those cores is left out.", "on_G₀W₀'s_levels": "The same sum, on ωB97X-D3(BJ)'s orbitals in that basis, with their binding energies from PySCF's G₀W₀ (density-fitted, by analytic continuation), and with no level moved. Each estimates a band of the photoelectron spectrum, without spin–orbit coupling, though beyond about 20 eV a real band often breaks up into satellites. Levels that DFT puts deeper than 40 eV only keep DFT's energies, and are marked so. A level's make-up is Löwdin's, in the free atoms' orbitals.", "dipole_and_polarisability": "ωB97M-V without its VV10 term, in PySCF, with all electrons in x2c-TZVPPall and diffuse functions. The polarisability is the electronic part alone, from the dipole in small static fields."}, "checks_against_measurements": ["On 13 measured peak cross sections of main-group molecules (etchants, CO2 and halides of Si, Ga, Ge and Sn), BEB on Hartree–Fock's levels is off by a mean of 1.54 Å² (20.6%), and it misses the limits that were set beforehand (20% in values, 50% in their differences, and 85% of those with the right sign). Its mean signed error is -9.8%, and its largest is 3.71 Å². Its differences between related molecules are 38% off, and 10 of the 11 that are clearly not zero have the right sign. On those 13, BEB on G₀W₀'s levels is off by 22.7%, and misses the limits too. On 7 more (alcohols, oxides of nitrogen and C2H2), which are too few to judge, the two are off by 12.5% and 20.6%, or 16.1% and 19.5% with a rough value for SiMe4.", "The rates, and the cross sections away from the peak, aren't checked.", "On 240 measured photoelectron bands up to 20 eV, of 50 small closed-shell molecules with no metal (matched in order), G₀W₀ is off by a mean of 0.24 eV (1.6%) and at most 1.0 eV, which passes the limit of 3% that was set beforehand. On 58 measured first bands of closed shells, many with heavy atoms, G₀W₀ is off by a mean of 0.15 eV (1.3%) and at most 0.5 eV, which passes the limit of 3% that was set beforehand. Radicals' aren't checked.", "On 16 measured polarisabilities (of hydrides, halides, three metallocenes and OsO4), ωB97M-V is off by a mean of 0.31 Å³ (3.6%), which passes the limit of 6% that was set beforehand, as do its trends. It had no case like this one, so this counts as unchecked."], "vertical_ionisation_energy_eV": {"ωB97M-V": 7.39, "PBE0-D3(BJ)": 7.24, "r²SCAN-D4": 7.21, "B2GP-PLYP-D3(BJ)": 7.41, "CCSD(T)": 7.51}, "Hartree–Fock_orbitals_[binding_eV,kinetic_eV,electrons]": [[8.6, 41.2, 2, "moved to the ionisation energy"], [10.0, 31.5, 2], [10.8, 41.1, 2], [12.0, 30.8, 2], [12.6, 33.9, 4], [13.5, 30.2, 2], [13.6, 37.6, 2], [14.6, 26.0, 8], [14.9, 27.8, 2], [15.6, 28.7, 2], [17.1, 27.3, 2], [17.7, 26.1, 2], [20.9, 37.6, 4], [24.5, 42.7, 4], [26.0, 38.3, 2], [26.5, 71.2, 2], [27.2, 118.4, 6], [27.6, 109.5, 2], [27.8, 85.0, 2], [32.3, 44.1, 2], [96.6, 89.6, 6], [143.8, 59.7, 2], [305.2, 436.0, 12], [421.9, 601.9, 2]], "BEB_cross_section_Å²": {"8 eV": 0.137, "10 eV": 0.604, "12 eV": 1.4, "15 eV": 3.44, "20 eV": 8.27, "30 eV": 15.2, "50 eV": 21.2, "70 eV": 22.6, "100 eV": 22.0, "200 eV": 17.7, "500 eV": 10.5, "1000 eV": 6.41}, "its_peak": {"eV": 75, "Å²": 22.6}, "BEB_rate_coefficient_for_Maxwellian_electrons_m³_per_s": {"kT = 2 eV": {"value": 8.8e-16, "with_the_methods'_highest_and_lowest_ionisation_energies": [8.4e-16, 9.6e-16]}, "kT = 3 eV": {"value": 5.6e-15, "with_the_methods'_highest_and_lowest_ionisation_energies": [5.4e-15, 5.8e-15]}, "kT = 5 eV": {"value": 3.2e-14, "with_the_methods'_highest_and_lowest_ionisation_energies": [3.1e-14, 3.3e-14]}, "kT = 10 eV": {"value": 1.6e-13, "with_the_methods'_highest_and_lowest_ionisation_energies": [1.6e-13, 1.6e-13]}}, "on_G₀W₀'s_levels": {"G₀W₀_levels_[binding_eV,kinetic_eV,electrons,make-up]": [[7.7, 42.1, 2, "70% N 2p"], [9.5, 32.9, 2, "78% C 2p"], [10.0, 43.9, 2, "39% C 2p, 35% N 2p"], [11.4, 31.1, 2, "53% C 2p, 46% H 1s"], [11.8, 35.1, 4, "78% C 2p"], [12.6, 37.9, 2, "48% C 2p, 26% N 2p"], [12.7, 29.6, 2, "54% C 2p"], [13.7, 27.0, 10, "58% C 2p, 34% H 1s"], [14.5, 29.9, 2, "58% C 2p, 28% H 1s"], [15.6, 27.8, 2, "58% C 2p, 20% H 1s"], [16.3, 26.7, 2, "54% C 2p, 22% H 1s"], [18.6, 40.4, 2, "35% C 2p, 25% H 1s"], [18.8, 37.2, 2, "31% C 2s, 30% H 1s"], [21.5, 48.4, 4, "42% C 2s, 34% H 1s"], [22.7, 41.2, 2, "51% C 2s, 22% H 1s"], [23.0, 83.5, 2, "51% In 4d, 21% C 2s"], [23.7, 120.6, 4, "99% In 4d"], [23.8, 102.7, 4, "82% In 4d"], [24.0, 71.8, 2, "41% In 4d, 26% C 2s"], [27.3, 44.3, 2, "34% C 2s, 32% N 2s"], [84.4, 89.8, 6, "100% In 4p", "DFT's"], [127.5, 60.5, 2, "99% In 4s", "DFT's"], [279.3, 435.5, 12, "99% C 1s", "DFT's"], [391.0, 601.4, 2, "100% N 1s", "DFT's"]], "BEB_cross_section_Å²": {"8 eV": 0.0635, "10 eV": 0.558, "12 eV": 1.55, "15 eV": 4.33, "20 eV": 9.83, "30 eV": 17.7, "50 eV": 24.0, "70 eV": 25.2, "100 eV": 24.5, "200 eV": 19.5, "500 eV": 11.5, "1000 eV": 7.02}, "its_peak": {"eV": 72, "Å²": 25.3}, "BEB_rate_coefficient_for_Maxwellian_electrons_m³_per_s": {"kT = 2 eV": 9.4e-16, "kT = 3 eV": 6.3e-15, "kT = 5 eV": 3.7e-14, "kT = 10 eV": 1.8e-13}, "agreement": "Its first level, at 7.68 eV, is 4% above ωB97M-V's vertical ionisation energy. Its peak is 12% above that on Hartree–Fock's levels, and its rate at kT = 3 eV is 14% above theirs."}, "in_ωB97M-V": {"dipole_moment_D": 0.74, "mean_polarisability_Å³": 17.9}, "atoms_in_ωB97X-D3(BJ)_Å": "In 0.000 0.000 0.000; C 0.825 0.541 1.897; H 1.177 1.584 1.868; H 1.693 -0.098 2.124; H 0.095 0.442 2.713; C -1.964 -0.552 -0.640; H -2.667 -0.644 0.200; H -1.927 -1.516 -1.173; H -2.355 0.201 -1.342; C 3.430 -0.890 -2.194; C 2.330 -1.317 -3.198; C 1.142 -0.383 -2.876; N 1.353 0.024 -1.499; C 2.781 0.257 -1.389; H 3.688 -1.726 -1.526; H 4.359 -0.571 -2.693; H 2.044 -2.368 -3.037; H 2.655 -1.224 -4.247; H 0.162 -0.868 -3.009; H 1.168 0.494 -3.558; H 3.060 1.231 -1.845; H 3.107 0.285 -0.337", "run_times": ["ωB97X-D3(BJ) relaxations of a neutral species, with its vibrations, and its single points in four functionals and with spin–orbit coupling, and its ions at that structure, its Hartree–Fock orbitals and its dipole in small fields, in PySCF (22 atoms): 1,196 s on 8 vCPUs (AMD EPYC).", "ωB97X-D3(BJ) single points of a neutral and its cation, with the neutral's Hartree–Fock orbitals and G0W0 levels, in PySCF (22 atoms): 118 s on 8 vCPUs (AMD EPYC)."]}